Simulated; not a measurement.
{"formula": "GaAlTeS", "space_group": "P3m1", "property": "spin–orbit splittings at the band edges", "method": {"name": "r²SCAN with spin–orbit coupling", "program": "dft", "known_error": "In our tests on 11 semiconductors with no atom heavier than tellurium, r²SCAN's split-off energies were typically 5% under the measured ones (in Carrier and Wei, arXiv:cond-mat/0403409), while its gaps are usually too narrow, and its spin splittings have had only one test against measurement (Sakano et al., arXiv:1205.3005)."}, "notes": ["The bands, and so the gap, were made self-consistent with spin–orbit coupling, with no atom moved.", "The remaining notes are on the crystal's structure and ground state.", "The gap in r²SCAN+rVV10 is typically 20 to 30% too narrow, by our tests.", "With spin–orbit coupling a gap in r²SCAN+rVV10 is usually too narrow, so it needn't be nearer the real one than the gap without."], "structure": {"cell": {"a": 3.842, "c": 8.163}, "sites": [["Ga", "1a", 0, 0, 0], ["Al", "1a", 0, 0, 0.3016], ["Te", "1b", "1/3", "2/3", 0.8325], ["S", "1c", "2/3", "1/3", 0.4104]], "relaxed_in": "r²SCAN+rVV10", "starting_structure": "a calculated one from the Alexandria database"}, "values": {"r²SCAN_gap_without_the_coupling_eV": 1.31, "r²SCAN_gap_with_the_coupling_eV": 1.01, "valence_top_at": "A", "conduction_bottom_at": "L", "valence_spin_splitting_meV": 0, "valence_spin_splitting_coefficient_α_eV_Å": "under 0.05", "conduction_spin_splitting_meV": 0, "conduction_spin_splitting_coefficient_α_eV_Å": 0.06}, "ground_state": {"method": "r²SCAN+rVV10", "program": "dft", "energy_above_hull_meV_per_atom": 107, "magnetic_order": "none"}, "notes_on_the_results": {"notes": ["Without the coupling, the valence edge at A has three levels within 289 meV. With it, the second pair of levels there lies 347 meV lower than the first, and the third 870 meV lower. The closest fit to one threefold level has a split-off energy of 657 meV. That doesn't count as a value, since the fit misses one of the levels by 95 meV.", "Without the coupling, the conduction edge isn't a threefold level that lies clear of the other bands, so it gets no split-off energy.", "Spins at the valence edge: the band's two branches lie within 1 meV of each other. Near A they have no splitting that is linear in k, or one with a coefficient under 0.05 eV Å.", "Spins at the conduction edge: the band's two branches lie within 1 meV of each other. Near L they part by 2αk, with a linear coefficient α of 0.06 eV Å roughly along [2 1 0], under 0.05 along [0 1 0], and next to nothing at right angles to both. The spins turn the opposite way to k as k goes round the point, in Dresselhaus's pattern. Their component along any one axis makes up at most 74% of their squared length, with each direction of k weighted by its splitting squared. The points that are equivalent to it, or nearly, have other axes, and over them all the share is 49%. Rashba's pattern makes up 6% of the spins' squared length, with the same weights."]}, "run_times": {"this_property": ["r²SCAN single point, 2 runs (4 atoms): 5 s (108 k-points) and 7 s (450 k-points) on 4 vCPUs (AMD EPYC).", "r²SCAN single point with band energies, 3 runs (4 atoms, 108 k-points): from 5 s (bands at 9 k-points) to 9 s (bands at 59 k-points) on 4 vCPUs (AMD EPYC), summing to 22 s.", "r²SCAN+SOC single point with band energies (4 atoms, 108 k-points, with a search for the band edges over many further k-points): 8 s on 16 vCPUs (AMD EPYC).", "Together these used 4.4 vCPU-minutes."]}}